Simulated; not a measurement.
{"formula": "Eu4OBr6", "space_group": "P6_3mc", "property": "dielectric response", "method": {"name": "r²SCAN+rVV10 finite displacements for the vibrations and the Born charges, by forces and Berry phases, and HSE06 perturbation theory for the electronic permittivity, at 0 K, in its magnetic order", "program": "dft", "known_error": "In our tests of this method on magnetic insulators in which HSE06 gave a value, most of them with a U, the electronic permittivity was typically 5% from the measured one (12 crystals, whose mean errors reached 10%), and the static one typically 7% (15, many measured at room temperature, whose mean errors reached 21%)."}, "notes": ["Perturbation theory here doesn't take r²SCAN with spin, so the electronic permittivity is HSE06's, on the same structure. In our tests HSE06's electronic permittivity was 5% below the measured one in MnO, but 20 and 51% above it in two compounds of Eu.", "The indices and the reflectance, at normal incidence, hold well below the gap and above the vibrations, and the polarisability is by Clausius and Mossotti's relation. A single permittivity is a mean over directions, and the single index and the reflectance follow from the mean electronic permittivity. The principal indices are listed lowest first, and the birefringence is their spread.", "Tensors have x along a and y in the plane of a and b, and a Born tensor is that of the atom at its site's listed position, with a row for each direction of the field. An element's sites are numbered in the structure's order.", "The listed frequencies are harmonic, at Γ and transverse, with each degenerate set given once. Stability away from Γ wasn't calculated.", "The static permittivity is for a cell that keeps its shape, so it leaves out any part from a piezoelectric strain.", "The remaining notes are on the crystal's structure and ground state.", "r²SCAN can make the volume of a compound of divalent Eu 5% too small.", "r²SCAN puts europium's filled 4f states too high, so the real gap may be much wider than r²SCAN's.", "r²SCAN+rVV10 can choose the wrong magnetic order, or give one to a crystal that really has none."], "caution": "Some of these results are doubtful; see the notes after them.", "values": {"static_permittivity": 8.49, "electronic_permittivity": 3.75, "ionic_permittivity": 4.73, "refractive_index": 1.94, "principal_refractive_indices": [1.931, 1.931, 1.95], "birefringence": 0.019, "reflectance_below_the_gap": 0.102, "electronic_polarisability_Å3_per_formula_unit": 34.8, "static_permittivity_tensor": [[8.41, 0, 0], [0, 8.41, 0], [0, 0, 8.65]], "electronic_permittivity_tensor": [[3.73, 0, 0], [0, 3.73, 0], [0, 0, 3.8]], "born_charges_e": [{"site": "Eu1", "mean": 2.52, "tensor": [[2.26, 0, 0], [0, 2.26, 0], [0, 0, 3.05]]}, {"site": "Eu2", "mean": 2.51, "tensor": [[2.56, -0.05, -0.2], [-0.05, 2.5, 0.12], [-0.17, 0.1, 2.49]]}, {"site": "O", "mean": -2.44, "tensor": [[-2.41, 0, 0], [0, -2.41, 0], [0, 0, -2.5]]}, {"site": "Br1", "mean": -1.24, "tensor": [[-1.14, -0.24, -0.14], [-0.24, -1.42, 0.08], [-0.12, 0.07, -1.18]]}, {"site": "Br2", "mean": -1.3, "tensor": [[-1.27, 0.12, -0.06], [0.12, -1.13, 0.04], [-0.08, 0.05, -1.49]]}], "infrared_active_frequencies_cm-1": [52, 64, 72, 81, 92, 97, 98, 104, 107, 109, 115, 121, 126, 146, 146, 351, 354], "permittivity_that_each_adds": [0.08, 0.37, 0.07, 0.39, 0.08, 0.0, 1.58, 0.01, 0.88, 0.05, 0.41, 0.01, 0.14, 0.14, 0.01, 0.19, 0.34], "other_optical_frequencies_cm-1": [40, 54, 56, 57, 59, 59, 69, 76, 76, 85, 93, 94, 94, 107, 112, 115, 124, 129, 130, 137, 140, 146, 155, 351, 356], "highest_polar_longitudinal_frequency_cm-1": 379}, "structure": {"cell": {"a": 9.734, "c": 7.421}, "sites": [["Eu", "2b", "1/3", "2/3", 0], ["Eu", "6c", 0.2002, 0.7998, 0.4151], ["O", "2b", "1/3", "2/3", 0.3149], ["Br", "6c", 0.1376, 0.8624, 0.028], ["Br", "6c", 0.4668, 0.5332, 0.7102]], "relaxed_in": "r²SCAN+rVV10", "starting_structure": "a measured one from the Crystallography Open Database"}, "ground_state": {"method": "r²SCAN+rVV10", "program": "dft", "energy_above_hull_meV_per_atom": 0, "magnetic_order": "ferromagnetic"}, "notes_on_the_results": {"notes": ["Of the 4.73 that the ions add to the mean permittivity, 1.58 comes from the vibration at 98 cm⁻¹ (kinetic energy 70% Br and 30% Eu), 0.88 from that at 107 cm⁻¹ (70% Br and 30% Eu) and 0.41 from that at 115 cm⁻¹ (68% Br and 32% Eu). The lowest vibration that adds 0.1 or more is at 64 cm⁻¹ (89% Br and 10% Eu), and adds 0.37. The polar vibrations' mean frequency, weighted by what each adds and taken over inverse squares, is 99 cm⁻¹. That leaves out those under 64 cm⁻¹, which together add only 0.08.", "The lowest optical vibration's kinetic energy is 73% Eu and 27% Br, and the highest one's 97% O.", "Where the gap without exact exchange is narrow or closed, as it is here, HSE06's electronic permittivity can be far off.", "For comparison, the crystal was relaxed again and calculated wholly in PBEsol, with a U of 8.8 eV on Eu, without dispersion forces. Its volume there is 0.3% larger. Its gap on the k-mesh is then 3.68 eV. That gives a mean electronic permittivity of 4.03 and a static one of 9.44, with the lowest vibration at 39 cm⁻¹. That relaxation, and any run in PBEsol with phonons or Berry phases, count in this record's times, but not in its values."]}, "run_times": {"this_property": ["r²SCAN+rVV10 finite-difference Γ-point phonons with their ground state (22 atoms, 80 k-points, spin-polarised): 15 min on 16 vCPUs (AMD EPYC).", "r²SCAN+rVV10 single point with Berry-phase polarisation, 17 runs (22 atoms, 80 k-points, spin-polarised): 29 to 94 s each on 16 vCPUs, summing to 20 min.", "HSE06 single point (22 atoms, 3×3×3 k-mesh, spin-polarised): 1.7 min on 16 vCPUs (AMD EPYC).", "HSE06 DFPT permittivity and Born charges with their ground state (22 atoms, 3×3×3 k-mesh, further k-points of its own for the field's response, spin-polarised): 15 min on 32 vCPUs (AMD EPYC).", "PBEsol+U single point, 2 runs (22 atoms, spin-polarised): 42 s (3×3×3 k-mesh) and 59 s (80 k-points) on 4 vCPUs (AMD EPYC).", "PBEsol+U relaxation (22 atoms, 3×3×3 k-mesh, spin-polarised, 4 steps): 22 s on 16 vCPUs (AMD EPYC).", "PBEsol+U single point with band energies, 2 runs (22 atoms, 80 k-points, spin-polarised): 53 s (bands at 40 k-points) and 60 s (bands at 26 k-points) on 16 vCPUs (AMD EPYC).", "PBEsol+U DFPT Γ-point phonons, permittivity and Born charges with their ground state (22 atoms, 3×3×3 k-mesh, further k-points of its own for the field's response, spin-polarised): 3.0 min on 16 vCPUs (AMD EPYC).", "Together these used 19 vCPU-hours."]}}